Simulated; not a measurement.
{"formula": "Ti12In3Sb", "space_group": "Pmmm", "property": "electric field gradients and quadrupole couplings", "method": {"name": "r²SCAN", "program": "dft", "known_error": "In our tests on 74 crystals, none a known magnet or with a U, 83 quadrupole couplings lay typically 10% from the measured ones, but small ones can be far off, and in four salts with nearly degenerate d orbitals Fe's Mössbauer splittings were mostly 1.6 to 3 times too large."}, "notes": ["The gradients are for atoms at rest. Vzz is the tensor's principal value of largest size. A coupling is the size of eQVzz/h, for the isotope's tabulated quadrupole moment Q (Stone, IAEA, INDC(NDS)-0833, 2021). A site's number counts its element's sites in the structure's order.", "Spin–orbit coupling is left out, which can move the gradients at and beside In and Sb. In our tests it moved some heavy elements' by next to nothing, and Bi's in Bi₂Se₃ by over half.", "The gradients are those of the magnetic state, whose order, uneven filling of the orbitals or slight distortion can give a site a gradient or an asymmetry that the structure's symmetry forbids. Where it makes a site's atoms differ, the largest is given. An NQR line leaves out the hyperfine field of that order, which would split it.", "The remaining notes are on the crystal's structure and ground state.", "r²SCAN can give a metal moments that are too large, or that the real one lacks, and can choose the wrong order."], "caution": "The crystal's structure or ground state is in some doubt; see the notes after the results.", "structure": {"cell": {"a": 5.246, "b": 5.244, "c": 10.494}, "sites": [["Ti", "2m", 0, 0.2521, 0], ["Ti", "2n", 0, 0.2513, 0.5], ["Ti", "2s", 0.5, 0, 0.1237], ["Ti", "2s", 0.5, 0, 0.3713], ["Ti", "4x", 0.2481, 0.5, 0.2516], ["In", "1f", 0.5, 0.5, 0], ["In", "2q", 0, 0, 0.2498], ["Sb", "1h", 0.5, 0.5, 0.5]], "relaxed_in": "r²SCAN", "starting_structure": "a calculated one from the Alexandria database"}, "values": {"sites": {"Ti1": {"Vzz_1e21_V_per_m2": 1.57, "asymmetry": 0.47, "isotope": "49Ti", "quadrupole_coupling_size_MHz": 9.37, "highest_NQR_line_MHz": 1.96}, "Ti2": {"Vzz_1e21_V_per_m2": -3.07, "asymmetry": 0.72, "isotope": "49Ti", "quadrupole_coupling_size_MHz": 18.3, "highest_NQR_line_MHz": 3.72}, "Ti3": {"Vzz_1e21_V_per_m2": 1.96, "asymmetry": 0.15, "isotope": "49Ti", "quadrupole_coupling_size_MHz": 11.7, "highest_NQR_line_MHz": 2.5}, "Ti4": {"Vzz_1e21_V_per_m2": -0.98, "asymmetry": 0.13, "isotope": "49Ti", "quadrupole_coupling_size_MHz": 5.84, "highest_NQR_line_MHz": 1.25}, "Ti5": {"Vzz_1e21_V_per_m2": 1.58, "asymmetry": 0.36, "isotope": "49Ti", "quadrupole_coupling_size_MHz": 9.41, "highest_NQR_line_MHz": 1.99}, "In1": {"Vzz_1e21_V_per_m2": 1.11, "asymmetry": 0.28, "isotope": "115In", "quadrupole_coupling_size_MHz": 20.8, "highest_NQR_line_MHz": 3.44}, "In2": {"Vzz_1e21_V_per_m2": 0.52, "asymmetry": 0.79, "isotope": "115In", "quadrupole_coupling_size_MHz": 9.69, "highest_NQR_line_MHz": 1.53}, "Sb": {"Vzz_1e21_V_per_m2": 1.38, "asymmetry": 0.35, "Vzz_axis": "along b", "isotope": "121Sb", "quadrupole_coupling_size_MHz": 18.1, "highest_NQR_line_MHz": 5.32}}}, "ground_state": {"method": "r²SCAN", "program": "dft", "energy_above_hull_meV_per_atom": 13, "magnetic_order": "antiferromagnetic", "kind_of_order_is_decided_in_this_method": false}, "notes_on_the_results": {"notes": ["By Löwdin's projections, Sb's p orbital along the axis of Vzz holds 1.30 electrons, and the two across it 1.31 each on average. These counts move charge from anions to cations, so they compare only between sites with like neighbours, and to about 0.03 electron. In our tests an imbalance of under 0.2 electron followed the gradient poorly.", "At Ti1, Ti2, Ti3, Ti4, Ti5, In1 and In2, a coarser mesh of k-points may change the gradient by up to a quarter, or by 0.04 × 10²¹ V/m² where it is small.", "The remaining notes are on the crystal's structure and ground state.", "The magnetic order is undecided, since the lowest states are too close to rank with confidence.", "In its magnetic order, a distortion shifts atoms by up to 0.02 Å, which is averaged out in the structure that is given."]}, "run_times": {"this_property": ["r²SCAN single point with electric field gradients, 2 runs (32 atoms, spin-polarised): 2.0 min (108 k-points) and 3.0 min (192 k-points) on 16 vCPUs (AMD EPYC).", "r²SCAN single point (32 atoms, 150 k-points, spin-polarised): 9.2 min on 16 vCPUs (Intel Xeon).", "Together these used 3.8 vCPU-hours."]}}